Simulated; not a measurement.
{"formula": "KCd2GaO4", "space_group": "I-42m", "property": "refractive index and optical absorption", "method": {"name": "r²SCAN by independent particles, moved to HSE06's gap, without excitons, local fields, phonons or spin–orbit coupling", "program": "dft", "known_error": "In our tests on 54 crystals with direct gaps over 1.2 eV, it missed the refractive index measured below the gap by 3% on average, while Abbe numbers were about a quarter too high, and absorption near the edge was often only half the measured."}, "notes": ["The onsets share the error of HSE06's gap. In our tests on 31 oxides and halides of Zn, Cd, Ga, In, Ge, Sn or Sb, HSE06's gap was nearly always narrower than the measured one, by 0.55 eV on average.", "The remaining notes are on the crystal's structure and ground state.", "The gap of an oxide of Zn, Cd, In or tetravalent Sn in r²SCAN is often half the real one."], "structure": {"cell": {"a": 5.634, "c": 7.488}, "sites": [["K", "2a", 0, 0, 0], ["Cd", "4d", 0, 0.5, 0.25], ["Ga", "2b", 0, 0, 0.5], ["O", "8i", 0.1937, 0.1937, 0.3634]], "relaxed_in": "r²SCAN", "starting_structure": "a calculated one from the Alexandria database"}, "values": {"refractive_index_at_long_wavelengths": 1.94, "electronic_permittivity": 3.76, "refractive_index_at_589_nm": 2.04, "refractive_index_at_589_nm_by_polarisation": {"across c": 2.05, "along c": 2.02}, "birefringence_at_long_wavelengths": 0.068, "birefringence_at_589_nm": 0.032, "abbe_number": null, "onset_of_direct_absorption_at_1_per_μm_eV": 2.44, "onset_above_band_gap_eV": 0.06, "onset_of_direct_absorption_at_10_per_μm_eV": 3.51, "direct_absorption_at_589_nm_per_μm": 0, "efficiency_of_an_ideal_solar_cell_0.5_μm_thick_by_direct_absorption_percent": 12.7}, "ground_state": {"method": "r²SCAN", "program": "dft", "energy_above_hull_meV_per_atom": 56, "magnetic_order": "none"}, "notes_on_the_results": {"notes": ["Every transition is moved up by 0.98 eV, which makes the least direct gap 2.40 eV, as in HSE06. That is also its band gap, to within 0.02 eV.", "The transition across r²SCAN's least direct gap, at Γ, is allowed: its Kane energy 2|p|²/m is 1.74 eV, as a mean over polarisations (0.00 across c and 5.2 along c).", "Some polarisation reaches 1 per μm at 2.40 eV, and at 2.78 eV all of them do, a spread of 0.37 eV. By axis, it is first reached at 2.78 eV across c and 2.40 eV along c.", "Up to 9 eV, the mean ε₂, smoothed by 0.1 eV, has a peak of 2.6 at 6.9 eV.", "The mean index rises by 0.1300 from 656 to 486 nm, for an Abbe number of 8.0, which doesn't count, since the crystal absorbs at or near those wavelengths.", "Sunlight (AM1.5G) offers 7.7 mA/cm² above the band gap of 2.38 eV, of which a film 500 nm thick on a mirror, with no reflection at its front, absorbs 6.6. With only the radiative loss of a perfect absorber with that gap, a film's efficiency would be 12.7%."]}, "run_times": {"this_property": ["HSE06 single point with band energies (8 atoms, 5×5×5 k-mesh, bands at 4 k-points): 35 s on 16 vCPUs (Intel Xeon).", "r²SCAN single point with independent-particle optics (8 atoms, 5×5×5 k-mesh, 69 bands, k·p interpolation between the k-points): 40 s on 4 vCPUs (Intel Xeon).", "r²SCAN single point with independent-particle optics (8 atoms, 5×5×5 k-mesh, 1 k-point for the optics, 12 empty bands): 8 s on 4 vCPUs (Intel Xeon).", "Together these used 13 vCPU-minutes."]}}